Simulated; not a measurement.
{"material": "amorphous SiO₂/largely crystalline HfO₂ with an oxide layer of 75% Ba and 25% Ga", "family": "dipole layers between amorphous silica and largely crystalline hafnia", "design": {"dopant": "Ba", "codopant": "Ga", "share": 25}, "added_cations_1e14_per_cm2": {"Ba": 5.44, "Ga": 1.81}, "method": "Learned potentials made this structure. NEP89 quenched the two films, and PET-MAD relaxed them, and then, with every mass set to 25 u, melted the middle of the stack at 5000 K, held it at 3200 K for 4.5 ps, cooled it to 1400 K in 9 ps and then to 100 K, and relaxed it. r²SCAN at 500 eV (PAW, Γ point, dipole correction) then relaxed it for up to 12 steps, towards 0.12 eV/Å. Atoms tagged 0 stayed where the potentials put them, and those tagged 2 moved as one body. The undoped stacks' and crystalline oxides' values were calculated beforehand in the DFT code, with the same PAW files. A threshold shift is the vacuum step of a blank, which is the same stack with a layer of HfO₂, less this stack's.", "check_against_measurements": "This method missed its check: for six elements, differences between mean shifts were 0.32 V off, where 0.25 was allowed and predicting no change gives 0.44. That supports a large change's direction, and not its size. The other quantities are unchecked. No measured shift was compared for Ba. No measured shift was compared for Ga.", "limits": "There is no silicon channel, gate metal or fixed charge, and the layer was put at the interface by hand. The potentials have no explicit long-range electrostatics. PET-MAD's energies favour large dipoles more than r²SCAN's do, so it probably exaggerates differences between layers. The slab's free faces can set its gap. The melt's height is fixed by an assumed volume for each oxide, which the added thickness mostly repeats.", "note": "This is one small glass. Its step scatters from glass to glass by 0.6 to 1.2 V, depending on the layer, so only the mean of many is a prediction. A state's shares are as the DFT code divides it among the atoms, and another division would give other shares.", "zero_of_the_shifts": "The blank only adds HfO₂ to HfO₂, which should shift nothing, yet its vacuum step lies 0.26 ± 0.05 V from that of the stack with no layer, for an unknown cause. So the zero of these shifts is unsure by about that much, and those from the blank were mostly more negative than the measured ones.", "threshold_shift_of_all_cells_V": {"mean": -0.986, "standard_error": 0.088, "cells": 128, "mean_from_the_stack_with_no_layer": -0.721}, "r2SCAN": {"vacuum_step_hafnia_less_silica_eV": -0.219, "slab_gap_eV": 4.315, "highest_filled_state_shares": {"Si": 0.0, "O": 0.95, "Hf": 0.05, "Ba": 0.0, "Ga": 0.0}, "lowest_empty_state_shares": {"Si": 0.21, "O": 0.66, "Hf": 0.04, "Ba": 0.06, "Ga": 0.02}, "threshold_shift_V": -1.407, "largest_force_left_eV_per_angstrom": 0.094, "dopants": {"Ba": {"effective_coordination_number": 6.25, "oxygen_bond_angstrom": 2.764, "share_of_its_oxygens_on_Si": 0.6, "share_of_its_oxygens_on_Hf": 0.51}, "Ga": {"effective_coordination_number": 3.97, "oxygen_bond_angstrom": 1.858, "share_of_its_oxygens_on_Si": 0.25, "share_of_its_oxygens_on_Hf": 0.88}}, "Si_O_Si_bridges": 42, "oxygens_on_one_Si": 13, "O_O_bonds": 0}, "structure_from_the_learned_potentials": {"cell_angstrom": [10.5, 10.5, 30.0], "elements": "Si Si O O Si O O Si O Si Si Si O O O O Si Si O O O O Si O O O O O Si O Si O O O O O Si O Si O Si O O O O O O O O O Si O Si Si Si Si O Si O O O O O Si Si O O O O O O Si O O O O O O Hf O O O O O Hf O O Hf O Hf O O Hf O O O Hf Hf O Hf Hf O O Hf O O O O Hf Hf O Hf Hf Hf O O O O Hf O O O O O O O Hf O Hf Hf O O Hf O O O O Hf Hf Hf O Hf O O O Ba Ba O O O Ba O O Ga Ba O Ba Ga O O Ba", "tags": "10011110111001011101001010100101101010011100011111101000111000010011101011221221211222222111112112122221121222212121111222111111212221212121112211111111111111111", "positions_angstrom": [[6.502, 6.13, 11.924], [10.06, 7.42, 6.556], [2.42, 7.739, 7.695], [3.404, 8.085, 10.069], [10.116, 3.631, 13.631], [0.918, 3.615, 9.699], [1.233, 6.784, 11.291], [6.4, 3.985, 7.103], [5.549, 0.108, 11.103], [4.254, 4.04, 11.671], [8.139, 2.238, 11.784], [7.18, 6.887, 6.25], [9.618, 8.591, 7.608], [6.797, 1.808, 12.801], [2.889, 2.609, 8.619], [0.929, 9.065, 9.905], [10.284, 3.905, 10.763], [7.705, 4.585, 9.866], [6.654, 5.325, 6.16], [7.557, 6.285, 15.365], [2.307, 5.9, 5.899], [6.117, 7.909, 5.519], [1.951, 8.098, 10.85], [0.992, 3.598, 7.093], [4.018, 4.609, 10.201], [8.722, 7.001, 5.69], [2.21, 8.992, 12.238], [6.251, 1.048, 8.666], [8.091, 9.01, 7.973], [7.716, 5.53, 12.881], [3.432, 8.661, 8.545], [1.729, 0.709, 10.976], [0.179, 4.399, 12.27], [0.709, 1.144, 8.54], [7.322, 3.438, 10.93], [4.889, 4.062, 7.672], [8.603, 6.14, 14.137], [2.571, 5.163, 8.373], [4.986, 8.916, 6.144], [1.701, 0.621, 13.714], [1.518, 0.068, 9.486], [10.216, 9.968, 12.429], [0.806, 8.001, 5.652], [0.138, 6.085, 7.317], [6.625, 2.439, 6.522], [5.809, 0.299, 17.313], [7.968, 0.857, 10.864], [9.498, 7.385, 13.743], [8.946, 2.568, 13.308], [9.599, 2.493, 10.977], [5.368, 1.378, 12.188], [2.778, 10.134, 8.538], [1.246, 10.384, 12.361], [1.266, 2.675, 8.428], [3.678, 4.028, 8.739], [6.469, 0.862, 7.042], [6.407, 7.672, 12.182], [5.744, 9.484, 16.394], [5.232, 5.174, 12.356], [7.447, 4.266, 8.302], [7.717, 10.283, 6.986], [4.834, 8.659, 7.751], [3.55, 8.438, 5.458], [6.784, 0.247, 10.005], [1.484, 5.181, 7.147], [7.299, 7.582, 7.736], [3.145, 3.83, 12.836], [7.575, 9.385, 9.467], [6.874, 5.894, 10.349], [5.354, 0.035, 6.117], [4.337, 1.126, 13.394], [2.321, 7.546, 6.08], [9.322, 8.326, 16.664], [5.495, 4.106, 17.506], [3.634, 4.317, 24.491], [6.079, 7.811, 24.539], [10.45, 3.028, 19.344], [6.399, 6.06, 22.727], [7.516, 0.812, 23.007], [0.893, 3.113, 14.425], [3.678, 6.056, 22.531], [10.152, 0.659, 20.218], [2.383, 0.852, 20.814], [8.932, 9.559, 22.53], [7.516, 4.311, 23.013], [8.886, 7.812, 24.488], [3.633, 0.812, 24.482], [2.267, 7.809, 23.008], [6.074, 0.807, 24.532], [2.717, 2.312, 14.137], [4.201, 9.035, 16.111], [2.674, 2.56, 18.544], [8.993, 9.483, 20.424], [4.088, 7.777, 18.919], [8.88, 0.814, 24.483], [3.886, 6.291, 15.287], [1.049, 1.284, 18.895], [10.18, 6.059, 24.116], [4.772, 4.121, 20.083], [2.267, 4.311, 23.013], [4.932, 9.557, 24.11], [6.398, 2.562, 22.724], [1.152, 9.56, 22.729], [6.342, 7.961, 19.352], [6.601, 9.597, 15.054], [6.078, 4.306, 24.542], [4.904, 1.483, 20.008], [8.926, 2.565, 22.53], [4.93, 6.058, 24.118], [2.264, 0.811, 23.011], [3.677, 2.567, 22.532], [0.455, 8.924, 17.678], [7.519, 7.809, 23.012], [3.466, 2.665, 20.459], [1.148, 6.059, 22.722], [7.922, 4.239, 20.795], [7.689, 6.158, 18.408], [0.175, 0.392, 17.327], [8.882, 2.434, 20.378], [8.884, 4.317, 24.488], [3.68, 9.557, 22.526], [1.147, 2.56, 22.721], [1.63, 7.687, 16.642], [3.148, 5.485, 18.171], [10.297, 8.292, 19.448], [4.797, 2.577, 11.286], [3.508, 7.266, 16.93], [7.696, 0.754, 20.899], [10.179, 9.559, 24.118], [3.686, 5.983, 20.179], [0.829, 7.807, 24.538], [0.823, 0.811, 24.54], [4.929, 2.56, 24.117], [2.346, 4.47, 20.88], [0.827, 4.307, 24.539], [7.721, 7.914, 20.897], [3.636, 7.81, 24.481], [3.358, 9.44, 20.236], [10.178, 2.56, 24.115], [6.567, 4.535, 19.18], [2.087, 9.872, 18.736], [6.437, 0.726, 19.142], [6.403, 9.558, 22.719], [8.926, 6.062, 22.53], [9.267, 5.007, 10.099], [4.663, 8.859, 13.458], [10.21, 5.778, 20.252], [7.444, 2.532, 18.923], [3.447, 3.067, 15.785], [7.745, 9.57, 18.888], [5.711, 4.401, 14.973], [5.703, 6.243, 20.117], [9.579, 4.874, 14.553], [3.648, 3.78, 17.494], [9.182, 7.896, 11.214], [2.53, 7.704, 20.896], [1.543, 6.252, 13.889], [7.926, 7.214, 16.893], [6.269, 8.095, 17.233], [5.373, 9.552, 20.058], [9.048, 10.259, 14.726]]}, "structure_after_r2SCAN": {"cell_angstrom": [10.5, 10.5, 30.0], "elements": "Si Si O O Si O O Si O Si Si Si O O O O Si Si O O O O Si O O O O O Si O Si O O O O O Si O Si O Si O O O O O O O O O Si O Si Si Si Si O Si O O O O O Si Si O O O O O O Si O O O O O O Hf O O O O O Hf O O Hf O Hf O O Hf O O O Hf Hf O Hf Hf O O Hf O O O O Hf Hf O Hf Hf Hf O O O O Hf O O O O O O O Hf O Hf Hf O O Hf O O O O Hf Hf Hf O Hf O O O Ba Ba O O O Ba O O Ga Ba O Ba Ga O O Ba", "tags": "10011110111001011101001010100101101010011100011111101000111000010011101011221221211222222111112112122221121222212121111222111111212221212121112211111111111111111", "positions_angstrom": [[6.527, 6.106, 11.913], [10.06, 7.42, 6.556], [2.42, 7.739, 7.695], [3.41, 8.078, 10.062], [10.155, 3.593, 13.618], [0.933, 3.622, 9.693], [1.244, 6.76, 11.266], [6.4, 3.985, 7.103], [5.573, 0.088, 11.1], [4.29, 4.015, 11.667], [8.176, 2.209, 11.774], [7.18, 6.887, 6.25], [9.618, 8.591, 7.608], [6.83, 1.789, 12.793], [2.889, 2.609, 8.619], [0.935, 9.059, 9.894], [10.298, 3.899, 10.757], [7.716, 4.567, 9.867], [6.654, 5.325, 6.16], [7.584, 6.234, 15.314], [2.307, 5.9, 5.899], [6.117, 7.909, 5.519], [1.952, 8.081, 10.834], [0.992, 3.598, 7.093], [4.02, 4.59, 10.204], [8.722, 7.001, 5.69], [2.208, 8.971, 12.219], [6.251, 1.048, 8.666], [8.091, 9.01, 7.973], [7.764, 5.498, 12.831], [3.432, 8.661, 8.545], [1.739, 0.698, 10.98], [0.206, 4.374, 12.262], [0.709, 1.144, 8.54], [7.351, 3.41, 10.923], [4.889, 4.062, 7.672], [8.639, 6.094, 14.1], [2.571, 5.163, 8.373], [4.986, 8.916, 6.144], [1.724, 0.574, 13.718], [1.52, 0.066, 9.488], [10.225, 9.959, 12.418], [0.806, 8.001, 5.652], [0.138, 6.085, 7.317], [6.625, 2.439, 6.522], [5.955, 0.248, 17.185], [7.995, 0.835, 10.848], [9.557, 7.323, 13.711], [8.999, 2.517, 13.288], [9.624, 2.478, 10.95], [5.401, 1.356, 12.183], [2.778, 10.134, 8.538], [1.256, 10.36, 12.36], [1.266, 2.675, 8.428], [3.678, 4.028, 8.739], [6.469, 0.862, 7.042], [6.449, 7.648, 12.168], [5.838, 9.413, 16.3], [5.258, 5.155, 12.353], [7.447, 4.266, 8.302], [7.717, 10.283, 6.986], [4.834, 8.659, 7.751], [3.55, 8.438, 5.458], [6.796, 0.24, 10.0], [1.484, 5.181, 7.147], [7.299, 7.582, 7.736], [3.175, 3.779, 12.816], [7.567, 9.376, 9.458], [6.866, 5.865, 10.332], [5.354, 0.035, 6.117], [4.361, 1.091, 13.371], [2.321, 7.546, 6.08], [9.41, 8.241, 16.605], [5.54, 4.053, 17.458], [3.711, 4.237, 24.412], [6.156, 7.731, 24.46], [10.5, 2.946, 19.26], [6.476, 5.979, 22.648], [7.593, 0.732, 22.927], [0.94, 3.09, 14.406], [3.755, 5.976, 22.451], [10.212, 0.575, 20.127], [2.444, 0.78, 20.733], [9.01, 9.479, 22.451], [7.593, 4.23, 22.934], [8.964, 7.732, 24.408], [3.71, 0.732, 24.403], [2.344, 7.728, 22.929], [6.151, 0.727, 24.452], [2.752, 2.268, 14.119], [4.284, 8.978, 16.054], [2.696, 2.518, 18.476], [9.057, 9.397, 20.343], [4.184, 7.719, 18.852], [8.957, 0.734, 24.404], [3.979, 6.203, 15.248], [1.104, 1.206, 18.816], [10.258, 5.979, 24.036], [4.855, 4.044, 20.062], [2.344, 4.231, 22.934], [5.009, 9.477, 24.031], [6.475, 2.482, 22.645], [1.23, 9.48, 22.649], [6.405, 7.894, 19.278], [6.666, 9.5, 14.938], [6.155, 4.226, 24.463], [4.91, 1.405, 19.786], [9.003, 2.485, 22.451], [5.007, 5.978, 24.039], [2.341, 0.731, 22.932], [3.754, 2.487, 22.453], [0.544, 8.841, 17.606], [7.596, 7.729, 22.933], [3.523, 2.594, 20.381], [1.225, 5.979, 22.642], [7.994, 4.159, 20.719], [7.762, 6.076, 18.337], [0.242, 0.307, 17.235], [8.943, 2.35, 20.301], [8.962, 4.237, 24.409], [3.757, 9.477, 22.447], [1.224, 2.48, 22.642], [1.729, 7.618, 16.546], [3.208, 5.429, 18.124], [10.37, 8.21, 19.368], [4.853, 2.562, 11.276], [3.601, 7.196, 16.873], [7.754, 0.675, 20.807], [10.256, 9.479, 24.038], [3.759, 5.914, 20.136], [0.906, 7.727, 24.459], [0.9, 0.731, 24.461], [5.006, 2.48, 24.038], [2.412, 4.398, 20.799], [0.904, 4.227, 24.459], [7.786, 7.84, 20.817], [3.713, 7.73, 24.402], [3.439, 9.382, 20.159], [10.255, 2.48, 24.036], [6.632, 4.468, 19.135], [2.154, 9.79, 18.657], [6.509, 0.658, 19.047], [6.48, 9.478, 22.64], [9.003, 5.982, 22.451], [9.277, 4.997, 10.092], [4.67, 8.803, 13.423], [10.284, 5.686, 20.161], [7.514, 2.462, 18.839], [3.511, 3.015, 15.741], [7.819, 9.487, 18.803], [5.83, 4.25, 14.947], [5.774, 6.172, 20.043], [9.593, 4.818, 14.537], [3.696, 3.732, 17.448], [9.197, 7.89, 11.22], [2.613, 7.639, 20.813], [1.596, 6.206, 13.906], [8.003, 7.147, 16.841], [6.353, 8.04, 17.157], [5.457, 9.497, 19.994], [9.112, 10.24, 14.761]]}, "run_times": ["melt and quench of 2 cells with the learned potential PET-MAD, 64 runs (161 atoms): 2,061 to 5,702 s each on 4 vCPUs (AMD EPYC, Intel Xeon).", "r²SCAN relaxation, 128 runs (161 atoms): 118 to 1,322 s each on 16 vCPUs (AMD EPYC, Intel Xeon).", "HSE06 single point, 4 runs (161 atoms): 533 to 965 s each on 16 vCPUs (AMD EPYC, Intel Xeon)."]}